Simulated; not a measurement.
{"formula": "Cu2FeSe4", "space_group": "Imma", "property": "plasma frequency and Fermi velocity", "method": {"name": "r²SCAN", "program": "The DFT code and BoltzTraP2 26.3.1", "known_error": "In our tests on 28 metals, its plasma frequencies missed the measured ones by 13% in the median and were mostly too high, most of all in the magnets Fe and FeSn, at 1.7 and 2.6 times the measured."}, "notes": ["BoltzTraP2 interpolated the bands from 1514 irreducible k-points. The sums over the Fermi surface are at 300 K, without spin–orbit coupling. The plasma frequency is Drude's, unscreened. All electrons are taken to have one mean free path λ, which isn't calculated. Correlations that make electrons heavier are left out.", "These are the figures of the magnetic order that is given, and can change much with that order.", "The remaining notes are on the crystal's structure and ground state.", "Without a U, r²SCAN can turn an insulating sulfide or selenide with moments into a metal, as r²SCAN did GaV₄S₈ in our tests, though most such metals had no gap in HSE06 either.", "r²SCAN can give a metal moments that are too large, or that the real one lacks, and can choose the wrong order."], "structure": {"cell": {"a": 6.969, "b": 7.1, "c": 11.178}, "sites": [["Cu", "4a", 0, 0, 0], ["Cu", "4e", 0, 0.25, 0.608], ["Fe", "4c", 0.25, 0.25, 0.25], ["Se", "8h", 0, 0.0106, 0.2566], ["Se", "8i", 0.2288, 0.25, 0.0186]], "relaxed_in": "r²SCAN", "starting_structure": "a calculated one from the Alexandria database"}, "values": {"plasma_frequency_eV": 2.19, "rms_fermi_velocity_1e5_m_per_s": 2.89, "resistivity_times_mean_free_path_1e-16_ohm_m2": 31.1, "lowest_plasma_frequency_eV": 2.0, "highest_plasma_frequency_eV": 2.37, "resistivity_times_mean_free_path_along_best_axis_1e-16_ohm_m2": 28.5, "resistivity_times_mean_free_path_along_worst_axis_1e-16_ohm_m2": 36.5}, "ground_state": {"method": "r²SCAN", "program": "dft", "energy_above_hull_meV_per_atom": 86, "magnetic_order": "antiferromagnetic"}, "notes_on_the_results": {"notes": ["The plasma frequency is 2.37 eV along a, 2.19 along c and 2.00 along b, with a root mean square of 2.19. On their own k-mesh, these sums have 0.44 states per eV and atom at the Fermi level.", "The resistivity times λ is 28.5 × 10⁻¹⁶ Ω m² along a, 29.4 along c and 36.5 along b, with a harmonic mean of 31.1."]}, "run_times": {"this_property": ["r²SCAN single point with band energies, 11 runs (14 atoms, 300 k-points, spin-polarised): from 88 s (bands at 88 k-points) to 4.3 min (bands at 320 k-points) on 16 vCPUs (Intel Xeon), summing to 24 min.", "BoltzTraP2, band interpolation and Boltzmann transport, 4 runs (14 atoms, 18 bands): from 5 s (595 irreducible k-points) to 13 s (1,514 irreducible k-points) on 4 vCPUs (AMD EPYC), summing to 32 s.", "Together these used 6.6 vCPU-hours."]}}